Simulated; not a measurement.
{"formula": "LaMg2NbN4", "space_group": "Pmn2_1", "property": "spin–orbit splittings at the band edges", "method": {"name": "r²SCAN with spin–orbit coupling", "program": "dft", "known_error": "In our tests on 11 semiconductors with no atom heavier than tellurium, r²SCAN's split-off energies were typically 5% under the measured ones (in Carrier and Wei, arXiv:cond-mat/0403409), while its gaps are usually too narrow, and its spin splittings have had only one test against measurement (Sakano et al., arXiv:1205.3005)."}, "notes": ["The bands, and so the gap, were made self-consistent with spin–orbit coupling, with no atom moved.", "Coordinates of k are in the reciprocal axes of the conventional cell.", "The remaining notes are on the crystal's structure and ground state.", "The gap in r²SCAN is typically 20 to 30% too narrow, by our tests."], "structure": {"cell": {"a": 7.4, "b": 5.938, "c": 5.465}, "sites": [["La", "2a", 0, 0.1776, 0], ["Mg", "4b", 0.2493, 0.3316, 0.4846], ["Nb", "2a", 0, 0.8056, 0.4797], ["N", "2a", 0, 0.1352, 0.5322], ["N", "2a", 0, 0.786, 0.1245], ["N", "4b", 0.2162, 0.6608, 0.6055]], "relaxed_in": "r²SCAN", "starting_structure": "a calculated one from the Alexandria database"}, "values": {"r²SCAN_gap_without_the_coupling_eV": 2.84, "r²SCAN_gap_with_the_coupling_eV": 2.83, "valence_top_at": "near k = (0.02, 0.5, 0)", "conduction_bottom_at": "Γ", "valence_spin_splitting_meV": 5, "valence_spin_splitting_coefficient_α_eV_Å": 0.15, "conduction_spin_splitting_meV": 0, "conduction_spin_splitting_coefficient_α_eV_Å": "under 0.05"}, "ground_state": {"method": "r²SCAN", "program": "dft", "energy_above_hull_meV_per_atom": 10, "magnetic_order": "none"}, "notes_on_the_results": {"notes": ["Without the coupling, neither edge is a threefold level that lies clear of the other bands, so no split-off energy is given.", "Spins at the valence edge: the band's two branches lie 5.4 meV apart. The edge lies 0.018 Å⁻¹ from the zone-boundary point k = (0, 0.5, 0), where time reversal makes them meet, and 1.0 meV higher than the band there. Near that point they part by 2αk, with a linear coefficient α of 0.15 eV Å along [1 0 0] and next to nothing across it. The spins keep mostly to one axis, along [0 1 0]. Their component along it makes up 100% of their squared length, with each direction of k weighted by its splitting squared. Rashba's pattern makes up 48% of the spins' squared length, with the same weights.", "Spins at the conduction edge: the band's two branches lie within 1 meV of each other. Near Γ they have no splitting that is linear in k, or one with a coefficient under 0.05 eV Å. The fit gives about 0.038, which is too small to be resolved here."]}, "run_times": {"this_property": ["r²SCAN+SOC single point with band energies (16 atoms, 36 k-points, with a search for the band edges over many further k-points): 54 s on 16 vCPUs (AMD EPYC)."]}}